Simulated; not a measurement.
{"step": "AlHCl* → AlCl* + H*", "face": "Ni(111)", "about": "Part of a network of reactions for the thermal atomic layer deposition of Ni on itself. The slab was cut from the crystal at rev-vdW-DF2's lattice (a = 3.497 Å), and is 6.1 Å thick, with its lowest 50% of atoms held. It's a magnet in rev-vdW-DF2, with up to 0.7 μB on an atom, and the learned potentials that proposed its structures take no spin. In rev-vdW-DF2's tests of this slab with Cl, CO and an adatom, a finer k-mesh than the energies' moved an energy of adsorption by up to 0.01 eV (0.8%), a wider cell (where the site was the same) by 0.007 eV (0.4%), and more held layers by 0.01 eV (0.6%), where the percentages are of those energies' mean size. r²SCAN+rVV10 makes the clean slab a stronger magnet than rev-vdW-DF2 does (0.81 μB an atom against 0.65), and can stand apart on it: counted from CH₄ and H₂, it puts a C atom 0.48 eV higher, against at most 0.13 on the pure metals without spin.", "method": "Plane-wave PAW DFT in our DFT code. rev-vdW-DF2 made the structures and vibrations, from starts that learned potentials proposed, and r²SCAN+rVV10, optB88-vdW and RPBE are single points on those structures. optB88-vdW is close kin to rev-vdW-DF2, so their agreement shows little, and RPBE has no dispersion, so it binds large fragments too weakly. A star marks what is adsorbed. Each fragment is alone in its cell on a clean face, where a film that grows is crowded and rough. Energies are electronic, with no zero-point energy unless they say so. The slab is Ni64, with its lowest 32 atoms held, in a cell of 0.85 nm² by 22.5 Å, with a dipole correction. Its k-mesh is 2×2 shifted for structures and 3×3 shifted for energies, which are extrapolated from a Gaussian smearing of 0.2 eV. Each energy had a search for lower electronic states. rev-vdW-DF2's also tested for a magnet, and the other methods have spin only where it found one. Wavenumbers are with the slab held still, so by the reduced mass the stretch of a bond to one of its atoms is too low, by up to about half where that atom is much the lighter. Reactants and products are each at their lowest found, and apart, from runs that aren't among those timed here. Atoms count as bonded within 1.22 times the sum of their covalent radii plus 0.1 Å, and hollows of different stacking aren't told apart.", "search": "The learned potential PET-MAD began 18 scans and 40 guesses with the bonds half made, and refined the lowest, which it also tried at 24 other places. Another learned potential climbed from 32 copies of the lowest tops. DFT tried 1 of the lowest paths, and a lower one may exist. Moves between sites and conformers are taken to be faster than the step. One calculator jumped between all these structures, which is the likely cause of any warning on its trajectory's energy.", "known_errors": ["Against 15 barriers of small molecules on Ru, Rh, Ir and NiAl, derived from measurements (three are those of functionals that match molecular beams, one of them RPBE), the mean absolute error was 0.41 eV (46% of the mean size) in rev-vdW-DF2, 0.50 (55%) in r²SCAN+rVV10, 0.35 (39%) in optB88-vdW and 0.16 (18%) in RPBE. On average rev-vdW-DF2 put the 7 from the gas 0.56 eV (77%) too low, the 5 splittings on the surface 0.29 eV (31%) too low and the 3 recombinations 0.28 eV (22%) too high. In rev-vdW-DF2, 29 differences between them of over 0.2 eV (0.87 on average) were 58% off, and 86% had the right sign. So rev-vdW-DF2 missed our pass mark (0.2 eV and 25%, with differences under 50% off and 85% right in sign). RPBE met it. Trends between faces are barely tested. No measured case had a halogen, a precursor or a large ligand, or was on Mo or a silicide.", "In all 26 whole reactions that were checked against tabulated enthalpies (of metal halides, carbonyls and RuO₄), all four methods put the way from the gaseous precursor to the film too far uphill, by a mean 1.6 to 1.9 eV a molecule (47% to 57% of the mean size). Their spread doesn't show this error, and how it's shared among the steps is unknown.", "A random 162 steps were searched again on PET-MAD alone, about three times as hard and from another seed. In rev-vdW-DF2 its top was over 0.1 eV lower (about 14% of a typical barrier) in 24, and that much higher in 11. Only 10 of the lower ones were converged saddles that lead to the products, and those were at most 0.5 eV lower.", "As a test of the program alone, VASP made r²SCAN+rVV10 single points on the same structures for 1099 steps of smaller fragments without spin. Its barriers differed from our DFT code's by a mean 0.004 eV (0.6% of their mean size), and by at most 0.03."], "outcome": "The top is a saddle that was converged on DFT's forces, with a negative curvature along its mode. DFT relaxations from its two sides gave the structures before and after it. Those could stop at 0.05 eV/Å, so either may be a shelf and no true minimum. The saddle's mode hardly changes the reacting Al–H distance, so it's mainly another motion, such as a turn, a slide or an approach to the slab.", "top_above_the_reactants_eV": {"rev-vdW-DF2": 0.23, "r²SCAN+rVV10": 0.25, "optB88-vdW": 0.21, "RPBE": 0.08, "range": "0.17 eV, 88% of their mean size (0.04 eV without RPBE)"}, "reaction_energy_eV": {"rev-vdW-DF2": -0.88, "r²SCAN+rVV10": -0.83, "optB88-vdW": -0.81, "RPBE": -1.0, "range": "0.19 eV, 22% of their mean size (0.07 eV without RPBE)", "signs": "agree"}, "rates": {"about": "By transition-state theory, at kT/h over the highest in free energy of the top and the two sides, with no tunnelling, diffusion or count of equivalent paths. Where two fragments meet, a constant is per site, and is to be multiplied by both coverages. The adsorbate's atoms vibrate harmonically on a rigid slab, with imaginary modes and those under 50 cm⁻¹ raised to that, which understates the entropy of what is loosely bound.", "°C": [200, 300, 400], "forward": {"rev-vdW-DF2_zero_point_change_to_the_top_eV": -0.02, "rev-vdW-DF2_prefactor_over_the_top_at_300_°C_per_s": "4.8e+12", "log10_rate_constant_per_s": {"rev-vdW-DF2": [10.5, 10.9, 11.2], "r²SCAN+rVV10": [10.2, 10.7, 11.0], "optB88-vdW": [10.6, 11.0, 11.3], "RPBE": [12.1, 12.2, 12.3], "range": [1.9, 1.5, 1.3], "range_without_RPBE": [0.4, 0.3, 0.3]}}, "backward": {"rev-vdW-DF2_zero_point_change_to_the_top_eV": -0.04, "rev-vdW-DF2_prefactor_over_the_top_at_300_°C_per_s": "7.9e+12", "log10_rate_constant_per_s": {"rev-vdW-DF2": [1.4, 3.4, 4.9], "r²SCAN+rVV10": [1.7, 3.7, 5.1], "optB88-vdW": [2.3, 4.2, 5.6], "RPBE": [1.8, 3.8, 5.2], "range": [0.9, 0.8, 0.7], "range_without_RPBE": [0.9, 0.8, 0.7]}}}, "in_rev-vdW-DF2": {"apart": {"AlHCl*": "Al to 4 Ni; Cl to 1 Ni", "AlCl*": "Al to 3 Ni", "H*": "H to 3 Ni"}, "along_the_path": {"before": {"eV_against_the_top_on_the_structures_mesh": -0.22, "parting_Al1–H3_Å": 1.59, "bonded": "Al to 4 Ni; Cl to 1 Ni"}, "top": {"eV_against_the_top_on_the_structures_mesh": 0.0, "parting_Al1–H3_Å": 1.61, "bonded": "Al to 3 Ni"}, "after": {"eV_against_the_top_on_the_structures_mesh": -1.11, "parting_Al1–H3_Å": 3.1, "bonded": "Al to 3 Ni; H to 3 Ni"}}, "at_the_top": {"bonds_to_the_slab_Å": {"Al1–Ni(s)": [2.4, 2.4, 2.63]}, "own_bonds_Å": {"Al1–Cl2": 2.14, "Al1–H3": 1.61}, "bader_charge_e": 0.62, "bader_charges_e": {"Al1": 2.04, "Cl2": -0.78, "H3": -0.65}, "work_function_eV": {"clean": 5.33, "with_it": 5.7}, "d_band_centre_of_the_bonded_atoms_when_clean_eV": -1.46, "moment_of_the_cell_μB": {"clean": 41.45, "with_it": 40.78}, "largest_move_of_a_slab_atom_Å": 0.07, "wavenumbers_cm-1": "103i 34 60 115 156 357 418 481 1755", "structure_Å": "Al1 0.00 0.00 1.99; Cl2 -0.02 1.72 3.25; H3 0.02 -1.46 2.68; Ni(s) 0.00 -1.79 0.07; Ni(s) -1.25 0.34 -0.03; Ni(s) 1.26 0.34 -0.03"}}, "run_times": ["a search for a fragment's poses with the learned potential PET-MAD (67 atoms): 155 s on 16 vCPUs (AMD EPYC).", "a search for a step's saddles with the learned potential PET-MAD (67 atoms): 612 s on 16 vCPUs (Intel Xeon).", "rev-vdW-DF2 search for a saddle and its ends in our DFT code, with the learned potential PET-MAD choosing the steps, 3 runs (67 atoms): 168 to 1,500 s each on 16 vCPUs (AMD EPYC, Intel Xeon).", "rev-vdW-DF2 relaxation of a slab in our DFT code (64 atoms): 78 s on 16 vCPUs (AMD EPYC).", "rev-vdW-DF2 single point on a slab in our DFT code, with a search for lower electronic states, 3 runs (64 to 67 atoms): 145 to 295 s each on 16 vCPUs (AMD EPYC, Intel Xeon).", "r²SCAN+rVV10 single point on a slab in our DFT code, with a search for lower electronic states, 2 runs (64 to 67 atoms): 441 to 550 s each on 16 vCPUs (AMD EPYC, Intel Xeon).", "optB88-vdW single point on a slab in our DFT code, with a search for lower electronic states, 2 runs (64 to 67 atoms): 158 to 177 s each on 16 vCPUs (AMD EPYC).", "RPBE single point on a slab in our DFT code, with a search for lower electronic states, 2 runs (64 to 67 atoms): 179 to 316 s each on 16 vCPUs (AMD EPYC, Intel Xeon).", "searches for saddles and their ends with a learned potential, and not DFT (67 atoms): 20 s on one shared H100.", "rev-vdW-DF2 force constants of an adsorbate by finite differences in our DFT code (67 atoms): 349 s on 16 vCPUs (AMD EPYC)."]}